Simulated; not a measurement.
{"material": "amorphous Si₇₆C₁₆H₈ at 2.123 g/cm³", "family": "covalent amorphous films", "design": {"base": "Si", "second": "C", "second_percent": 16, "third": "H", "third_percent": 8, "fourth": null, "fourth_percent": 0, "packing": 90}, "nominal_atomic_percent": {"C": 16.0, "H": 8.0, "Si": 76.0}, "method": "One cell of this glass, which learned potentials quenched from the melt and DFT then relaxed. One cell's values scatter about the glass's. Springs hindered gas molecules from forming while it was hot, and where there is Si they also hinder any O from bonding to C or H. The density is an input. So fast a quench leaves far more dangling bonds than a real film has, and the composition may really crystallise or unmix. VASP then calculated the cells in r²SCAN+rVV10 at one k-point, without spin. A cell counts as relaxed if no force is over 0.15 eV/Å. A learned potential proposes how the ions follow a strain or a field, and directions in which it slides are pinned. That can leave one cell's modulus a fifth too high. The moduli are Voigt's averages, an upper bound. Neighbours are counted within 0.4 Å of the sum of their covalent radii but not across four-membered rings, and their means are over the atoms other than hydrogen. The mean bond length averages each kind of bond's median, and leaves out bonds to hydrogen. The formation energy is from the elements' crystals and molecules, whose runs had their own cutoff and k-meshes, with no correction. The electrons' responses are plain r²SCAN's. The spectrum is of independent electrons on a finer mesh, with the empty bands raised by HSE06's shift. The index is at 633 nm, from ε∞ in a finite field, with that spectrum's dispersion. A defect's absorption can pull a cell's index below √ε∞.", "check_against_measurements": {"summary": "Against measurements on deposited films, at their measured densities, this method's mean error, and its root-mean-square error in a change, were: Young's modulus 15% high and 31% (9 cases, and 4 with no value); index 31% high and 76% (10 cases, and 7 with no value); dielectric constant κ 4% low and 23% (13 cases, and 1 with no value). Over amorphous materials of all sorts, they were 1% high and 2% for 50 bond lengths, and 1% high and 13% for 53 coordination numbers. The index did no better than predicting no change. No formation energy or thermal conductivity was compared.", "properties": {"Young's modulus": {"bar": "missed, with an error in a change of 31%, against a bar of 22% and 143% for predicting no change", "least_change_taken_as_resolved": "37%"}, "dielectric constant κ": {"bar": "missed, with an error in a change of 23%, against a bar of 15% and 40% for predicting no change", "least_change_taken_as_resolved": "27%"}, "mean bond length": {"bar": "missed, with an error in a change of 2.7% among films, against a bar of 2% and 22% for predicting no change", "least_change_taken_as_resolved": "4%"}, "mean coordination number": {"bar": "missed, with an error in a change of 13% (15% among films), against a bar of 10% and 69% for predicting no change", "least_change_taken_as_resolved": "17%"}}, "failed": {"refractive index": "an error in a change of 76%, against a bar of 3.5% and 18% for predicting no change"}}, "atoms_in_the_cell": {"C": 17, "H": 8, "Si": 80}, "density_g_per_cm3": 2.123, "youngs_modulus_gpa": 101.155, "mean_coordination": 3.897, "mean_bond_length_angstrom": 2.216, "formation_energy_ev_per_atom": 0.317, "pressure_gpa": -3.83, "bulk_modulus_gpa": 54.575, "shear_modulus_gpa": 42.463, "failures": [], "structure_from_the_learned_potential": {"cubic_cell_side_angstrom": 12.436, "positions_angstrom": {"C": [[0.303, 3.418, 11.89], [5.261, 4.501, 12.016], [10.063, 4.295, 0.99], [4.421, 6.095, 9.349], [5.466, 1.7, 7.191], [2.457, 5.352, 11.284], [12.217, 6.053, 10.245], [3.0, 3.165, 1.158], [6.938, 4.153, 8.277], [3.179, 2.501, 10.755], [8.086, 2.355, 2.731], [1.965, 8.14, 11.22], [0.25, 3.605, 2.497], [0.212, 6.266, 0.833], [6.418, 1.944, 10.36], [8.463, 1.403, 7.777], [0.55, 2.751, 9.298]], "H": [[2.914, 9.508, 2.47], [7.64, 5.519, 5.827], [11.16, 10.638, 1.826], [9.7, 0.564, 1.074], [7.145, 6.796, 4.27], [7.081, 5.641, 2.039], [11.364, 11.612, 4.816], [5.867, 7.296, 7.376]], "Si": [[2.419, 3.021, 9.126], [2.229, 3.645, 11.932], [4.228, 5.941, 11.29], [7.846, 1.391, 4.264], [7.385, 1.699, 11.876], [2.054, 4.135, 2.473], [5.034, 7.708, 8.552], [0.458, 3.858, 5.972], [1.13, 0.184, 6.788], [4.763, 10.165, 11.401], [4.191, 12.078, 4.452], [8.293, 9.428, 10.436], [9.669, 6.177, 0.703], [2.767, 3.307, 5.405], [2.605, 5.413, 9.346], [2.385, 7.767, 5.877], [0.491, 6.261, 6.21], [10.52, 9.533, 1.044], [8.354, 10.334, 0.223], [0.602, 6.567, 8.612], [8.483, 12.017, 7.238], [12.075, 4.164, 10.279], [11.561, 3.501, 4.028], [7.336, 9.419, 5.787], [0.264, 1.702, 10.939], [2.474, 0.902, 11.427], [8.903, 7.416, 9.198], [7.364, 6.688, 0.992], [0.944, 9.315, 4.806], [11.319, 7.357, 1.783], [8.8, 2.387, 6.159], [5.14, 4.473, 8.719], [3.656, 8.141, 12.007], [7.423, 4.22, 6.496], [10.034, 1.821, 8.716], [2.983, 11.453, 7.956], [9.22, 8.365, 6.951], [3.986, 2.92, 7.392], [12.073, 10.964, 5.969], [9.816, 3.796, 9.923], [2.322, 1.061, 4.859], [7.953, 5.197, 9.5], [9.086, 0.126, 12.224], [5.938, 8.432, 1.955], [1.141, 9.827, 11.029], [6.044, 10.627, 0.997], [12.268, 2.155, 7.678], [1.056, 6.535, 11.588], [2.991, 1.216, 1.292], [8.885, 3.612, 12.065], [4.995, 3.085, 10.674], [11.882, 1.817, 2.478], [3.495, 7.922, 1.988], [11.334, 9.306, 11.301], [11.992, 4.339, 0.912], [2.348, 10.742, 3.528], [6.144, 2.481, 5.557], [10.273, 10.625, 9.732], [0.031, 7.303, 3.923], [3.24, 9.019, 7.695], [7.029, 5.117, 11.739], [6.516, 10.771, 7.553], [10.662, 0.408, 10.497], [1.375, 0.403, 2.812], [6.134, 9.547, 9.578], [9.702, 3.144, 2.481], [6.574, 2.079, 1.675], [4.918, 12.325, 6.848], [1.54, 6.435, 2.193], [10.273, 10.409, 7.432], [1.665, 8.467, 9.299], [4.808, 3.76, 1.325], [6.854, 2.151, 8.567], [5.109, 0.219, 2.23], [10.655, 7.016, 10.785], [8.083, 11.584, 4.996], [2.901, 11.319, 10.406], [6.212, 7.954, 4.268], [3.971, 4.609, 3.802], [3.999, 6.994, 4.276]]}}, "structure_relaxed_by_dft": {"cubic_cell_side_angstrom": 12.436, "positions_angstrom": {"C": [[0.293, 3.42, 11.892], [5.262, 4.509, 11.993], [10.054, 4.319, 0.998], [4.392, 6.081, 9.322], [5.48, 1.693, 7.202], [2.44, 5.349, 11.272], [12.195, 6.052, 10.249], [3.013, 3.161, 1.149], [6.928, 4.163, 8.264], [3.174, 2.5, 10.758], [8.09, 2.364, 2.76], [1.971, 8.141, 11.208], [0.268, 3.603, 2.482], [0.202, 6.296, 0.817], [6.416, 1.967, 10.374], [8.467, 1.396, 7.79], [0.546, 2.745, 9.307]], "H": [[2.952, 9.407, 2.449], [7.658, 5.517, 5.81], [11.162, 10.713, 1.752], [9.663, 0.538, 1.116], [7.173, 6.768, 4.233], [7.022, 5.635, 2.041], [11.402, 11.607, 4.783], [5.842, 7.302, 7.338]], "Si": [[2.41, 3.014, 9.133], [2.22, 3.643, 11.93], [4.218, 5.928, 11.271], [7.847, 1.42, 4.296], [7.417, 1.72, 11.883], [2.074, 4.105, 2.482], [5.02, 7.688, 8.534], [0.471, 3.831, 5.957], [1.132, 0.187, 6.805], [4.745, 10.143, 11.392], [4.26, 12.108, 4.447], [8.294, 9.422, 10.399], [9.65, 6.204, 0.715], [2.802, 3.319, 5.427], [2.573, 5.387, 9.329], [2.408, 7.808, 5.899], [0.543, 6.245, 6.209], [10.522, 9.58, 1.008], [8.359, 10.321, 0.183], [0.599, 6.585, 8.627], [8.439, 12.001, 7.293], [12.064, 4.164, 10.284], [11.568, 3.499, 4.027], [7.378, 9.31, 5.883], [0.257, 1.699, 10.969], [2.466, 0.899, 11.435], [8.922, 7.436, 9.179], [7.331, 6.671, 0.984], [0.955, 9.321, 4.822], [11.307, 7.398, 1.748], [8.813, 2.401, 6.189], [5.123, 4.462, 8.694], [3.653, 8.113, 12.0], [7.398, 4.221, 6.475], [10.038, 1.821, 8.732], [2.986, 11.472, 7.964], [9.389, 8.225, 6.843], [3.971, 2.873, 7.406], [12.069, 10.973, 5.973], [9.798, 3.804, 9.921], [2.355, 1.034, 4.887], [7.957, 5.23, 9.465], [9.077, 0.128, 12.24], [5.966, 8.457, 1.985], [1.135, 9.836, 11.07], [6.039, 10.631, 0.966], [12.26, 2.151, 7.684], [1.046, 6.542, 11.579], [3.031, 1.217, 1.28], [8.884, 3.617, 12.069], [4.986, 3.084, 10.668], [11.897, 1.822, 2.481], [3.48, 7.921, 2.004], [11.321, 9.297, 11.259], [11.99, 4.348, 0.912], [2.337, 10.852, 3.633], [6.102, 2.477, 5.542], [10.273, 10.646, 9.698], [0.043, 7.327, 3.893], [3.239, 9.045, 7.737], [7.036, 5.13, 11.697], [6.49, 10.729, 7.585], [10.667, 0.402, 10.516], [1.401, 0.471, 2.799], [6.128, 9.492, 9.593], [9.709, 3.165, 2.502], [6.599, 2.091, 1.657], [4.939, 12.323, 6.873], [1.543, 6.4, 2.158], [10.248, 10.386, 7.401], [1.641, 8.496, 9.307], [4.828, 3.767, 1.302], [6.86, 2.165, 8.584], [5.143, 0.232, 2.192], [10.628, 7.0, 10.794], [7.829, 11.581, 5.1], [2.891, 11.326, 10.412], [6.243, 7.933, 4.296], [3.966, 4.625, 3.804], [4.03, 6.994, 4.314]]}}, "run_times": ["melt and quenches on learned NEPs in LAMMPS, and an anneal on PET-MAD-S 1.6, 6 runs (105 to 110 atoms): 4,330 to 6,357 s each on 4 vCPUs (AMD EPYC).", "r²SCAN+rVV10 relaxation in VASP, 6 runs (105 to 110 atoms): 537 to 1,399 s each on 16 vCPUs (AMD EPYC, Intel Xeon).", "r²SCAN response to a field in VASP, 2 runs (105 to 110 atoms): 2,705 to 3,204 s each on 16 vCPUs (AMD EPYC).", "r²SCAN+rVV10 force constants in VASP, 2 runs (105 to 110 atoms): 770 to 898 s each on 16 vCPUs (AMD EPYC).", "r²SCAN+rVV10 elastic constants in VASP, 6 runs (105 to 110 atoms): 700 to 1,825 s each on 16 vCPUs (AMD EPYC, Intel Xeon).", "HSE06 levels in VASP, 4 runs (105 to 110 atoms): 113 to 245 s each on 16 vCPUs (AMD EPYC).", "r²SCAN optical spectrum in VASP, 4 runs (105 to 110 atoms): 811 to 1,117 s each on 16 vCPUs (AMD EPYC).", "r²SCAN response to a field in VASP, with no result, 2 runs: 109 to 146 s each on 16 vCPUs (AMD EPYC)."]}